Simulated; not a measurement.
{"material": "amorphous SiO₂/largely crystalline HfO₂ with an oxide layer of 50% Ra and 50% Th", "family": "dipole layers between amorphous silica and largely crystalline hafnia", "design": {"dopant": "Ra", "codopant": "Th", "share": 50}, "added_cations_1e14_per_cm2": {"Ra": 3.63, "Th": 3.63}, "method": "Learned potentials made this structure. NEP89 quenched the two films, and PET-MAD relaxed them, and then, with every mass set to 25 u, melted the middle of the stack at 5000 K, held it at 3200 K for 4.5 ps, cooled it to 1400 K in 9 ps and then to 100 K, and relaxed it. r²SCAN at 500 eV (PAW, Γ point, dipole correction) then relaxed it for up to 12 steps, towards 0.12 eV/Å. Atoms tagged 0 stayed where the potentials put them, and those tagged 2 moved as one body. The undoped stacks' and crystalline oxides' values were calculated beforehand in the DFT code, with the same PAW files. A threshold shift is the vacuum step of a blank, which is the same stack with a layer of HfO₂, less this stack's.", "check_against_measurements": "This method missed its check: for six elements, differences between mean shifts were 0.32 V off, where 0.25 was allowed and predicting no change gives 0.44. That supports a large change's direction, and not its size. The other quantities are unchecked. No measured shift was compared for Ra. No measured shift was compared for Th.", "limits": "There is no silicon channel, gate metal or fixed charge, and the layer was put at the interface by hand. The potentials have no explicit long-range electrostatics. PET-MAD's energies favour large dipoles more than r²SCAN's do, so it probably exaggerates differences between layers. The slab's free faces can set its gap. The melt's height is fixed by an assumed volume for each oxide, which the added thickness mostly repeats.", "note": "This is one small glass. Its step scatters from glass to glass by 0.6 to 1.2 V, depending on the layer, so only the mean of many is a prediction. A state's shares are as the DFT code divides it among the atoms, and another division would give other shares.", "zero_of_the_shifts": "The blank only adds HfO₂ to HfO₂, which should shift nothing, yet its vacuum step lies 0.26 ± 0.05 V from that of the stack with no layer, for an unknown cause. So the zero of these shifts is unsure by about that much, and those from the blank were mostly more negative than the measured ones.", "threshold_shift_of_all_cells_V": {"mean": -0.759, "standard_error": 0.076, "cells": 128, "mean_from_the_stack_with_no_layer": -0.494}, "r2SCAN": {"vacuum_step_hafnia_less_silica_eV": 0.441, "slab_gap_eV": 3.388, "highest_filled_state_shares": {"O": 0.86, "Si": 0.0, "Hf": 0.01, "Th": 0.09, "Ra": 0.04}, "lowest_empty_state_shares": {"O": 0.68, "Si": 0.21, "Hf": 0.0, "Th": 0.11, "Ra": 0.0}, "threshold_shift_V": -1.836, "largest_force_left_eV_per_angstrom": 0.11, "dopants": {"Ra": {"effective_coordination_number": 6.72, "oxygen_bond_angstrom": 2.865, "share_of_its_oxygens_on_Si": 0.05, "share_of_its_oxygens_on_Hf": 0.82}, "Th": {"effective_coordination_number": 5.17, "oxygen_bond_angstrom": 2.289, "share_of_its_oxygens_on_Si": 0.25, "share_of_its_oxygens_on_Hf": 0.56}}, "Si_O_Si_bridges": 45, "oxygens_on_one_Si": 6, "O_O_bonds": 0}, "structure_from_the_learned_potentials": {"cell_angstrom": [10.5, 10.5, 30.0], "elements": "O O Si O Si O O O O O Si Si O O O O O O O Si O O Si O O O O O Si O O O O Si O Si O Si O O Si O O O Si O O O Si O Si Si Si Si Si O O O O O O O O O Si Si Si Si O Si O Si O O O Hf O O O O O O O Hf Hf O O O O O Hf Hf O O O O O O Hf Hf O O Hf O Hf O O Hf Hf O Hf Hf O O Hf O Hf O O Hf O O O O O O Hf O Hf O O Hf O O O Hf O Hf Hf O O Hf Hf O O O O O O Th Ra Th O O Th O O Ra O Ra O Ra O Th", "tags": "11101100100001111100010011001010101110101001101101000000001100000111111121221212111222211121221111211111122112211222122221212222112211121122211211111111111111111111", "positions_angstrom": [[4.7, 2.506, 13.502], [10.202, 4.67, 9.518], [1.07, 0.691, 9.171], [2.556, 7.418, 8.736], [3.059, 2.448, 13.288], [10.211, 1.162, 8.439], [2.048, 0.667, 7.909], [3.734, 3.728, 5.975], [1.371, 9.66, 9.824], [0.396, 8.59, 7.691], [4.088, 7.032, 8.386], [5.14, 9.681, 6.856], [4.251, 5.845, 7.298], [2.697, 1.027, 12.625], [5.494, 0.635, 15.189], [7.899, 4.111, 12.56], [0.286, 7.3, 10.021], [0.763, 5.436, 11.778], [7.866, 5.01, 7.586], [4.957, 4.532, 6.66], [5.914, 10.472, 8.058], [5.672, 0.238, 12.48], [1.022, 4.642, 8.549], [4.654, 8.32, 7.596], [7.386, 1.913, 13.805], [6.364, 9.123, 10.306], [7.579, 8.41, 7.887], [7.849, 2.363, 8.326], [10.285, 1.401, 11.667], [9.134, 9.117, 5.814], [2.649, 3.644, 12.237], [1.551, 3.405, 7.637], [7.12, 4.262, 9.984], [1.189, 8.236, 9.039], [7.328, 8.743, 12.789], [10.203, 5.896, 10.626], [4.768, 8.231, 12.017], [7.139, 3.821, 8.406], [3.35, 6.107, 11.745], [9.204, 5.132, 5.443], [2.263, 4.935, 11.365], [6.347, 9.361, 5.781], [3.873, 10.435, 6.183], [2.218, 4.804, 9.707], [6.112, 9.274, 11.912], [7.524, 7.031, 5.7], [6.108, 5.886, 11.831], [10.448, 10.422, 12.319], [2.306, 0.413, 6.325], [1.056, 1.553, 10.568], [7.704, 5.474, 6.038], [7.001, 9.549, 8.881], [0.225, 5.644, 5.831], [2.143, 3.384, 6.095], [7.676, 8.526, 6.261], [5.615, 3.677, 7.877], [6.231, 4.824, 5.631], [2.024, 1.841, 5.592], [4.897, 6.732, 9.731], [8.263, 10.403, 9.282], [0.423, 7.21, 5.375], [0.58, 5.734, 7.425], [1.295, 9.807, 5.66], [1.266, 4.502, 5.266], [0.193, 8.676, 6.1], [4.806, 6.708, 11.348], [7.436, 5.065, 11.353], [8.794, 1.389, 9.176], [8.69, 6.105, 11.133], [8.575, 3.025, 13.549], [0.701, 1.96, 17.075], [5.814, 1.296, 13.785], [9.183, 6.892, 22.899], [4.015, 6.774, 15.46], [7.433, 9.645, 24.672], [5.686, 8.356, 24.293], [5.664, 5.593, 18.959], [2.187, 4.372, 22.709], [1.765, 5.081, 15.584], [3.937, 1.962, 24.731], [2.072, 5.57, 18.921], [7.322, 5.683, 21.101], [7.636, 0.387, 21.055], [9.189, 3.114, 24.297], [0.435, 0.528, 23.198], [5.691, 4.364, 22.712], [0.439, 1.962, 24.726], [10.17, 4.678, 17.205], [9.632, 2.827, 19.432], [2.146, 0.248, 18.731], [9.184, 8.357, 24.291], [9.262, 9.532, 20.638], [3.93, 9.646, 24.667], [7.434, 7.205, 24.719], [7.026, 4.627, 16.523], [10.35, 7.965, 19.823], [8.89, 6.969, 15.012], [7.58, 8.412, 20.642], [7.435, 5.773, 23.193], [0.475, 1.392, 19.193], [7.92, 7.524, 17.603], [0.396, 9.512, 15.841], [5.96, 9.908, 20.517], [4.078, 0.224, 20.995], [3.749, 1.452, 19.305], [3.932, 7.207, 24.719], [3.935, 4.402, 24.665], [2.322, 4.407, 20.54], [0.592, 3.552, 15.792], [0.43, 9.648, 24.663], [3.933, 5.776, 23.193], [9.498, 8.984, 17.207], [9.213, 3.658, 14.912], [7.439, 1.96, 24.734], [3.936, 0.528, 23.205], [0.437, 4.403, 24.66], [7.03, 6.972, 19.379], [5.689, 9.615, 22.714], [2.186, 6.895, 22.895], [5.689, 3.111, 24.299], [2.188, 1.643, 22.911], [3.782, 1.811, 17.33], [5.685, 6.889, 22.902], [0.359, 5.214, 20.881], [2.182, 9.618, 22.709], [9.187, 4.368, 22.709], [2.188, 3.114, 24.295], [5.688, 1.639, 22.918], [5.621, 4.46, 20.588], [0.858, 8.034, 13.416], [9.186, 1.643, 22.913], [7.436, 0.526, 23.206], [1.887, 2.528, 20.023], [2.944, 8.832, 17.087], [5.455, 8.347, 19.305], [2.184, 8.359, 24.288], [3.879, 5.605, 21.129], [8.563, 5.74, 16.551], [0.434, 5.778, 23.187], [7.44, 4.401, 24.667], [9.179, 9.618, 22.712], [8.829, 4.17, 20.602], [0.158, 6.16, 18.892], [0.435, 7.207, 24.715], [2.223, 2.507, 14.703], [0.173, 7.286, 17.239], [0.26, 0.379, 20.991], [8.706, 5.545, 19.048], [8.273, 9.674, 15.832], [2.42, 0.393, 16.301], [4.375, 4.535, 16.615], [1.972, 7.396, 15.537], [9.01, 1.803, 10.722], [2.935, 9.427, 14.445], [9.254, 8.871, 13.934], [5.63, 0.666, 18.978], [7.125, 3.203, 20.24], [7.476, 2.066, 17.645], [9.428, 10.39, 18.668], [2.782, 8.353, 19.948], [9.981, 2.409, 12.91], [5.575, 8.711, 16.205], [4.152, 3.363, 19.822], [2.229, 9.439, 12.45]]}, "structure_after_r2SCAN": {"cell_angstrom": [10.5, 10.5, 30.0], "elements": "O O Si O Si O O O O O Si Si O O O O O O O Si O O Si O O O O O Si O O O O Si O Si O Si O O Si O O O Si O O O Si O Si Si Si Si Si O O O O O O O O O Si Si Si Si O Si O Si O O O Hf O O O O O O O Hf Hf O O O O O Hf Hf O O O O O O Hf Hf O O Hf O Hf O O Hf Hf O Hf Hf O O Hf O Hf O O Hf O O O O O O Hf O Hf O O Hf O O O Hf O Hf Hf O O Hf Hf O O O O O O Th Ra Th O O Th O O Ra O Ra O Ra O Th", "tags": "11101100100001111100010011001010101110101001101101000000001100000111111121221212111222211121221111211111122112211222122221212222112211121122211211111111111111111111", "positions_angstrom": [[4.866, 2.47, 13.351], [10.202, 4.65, 9.501], [1.054, 0.71, 9.145], [2.556, 7.418, 8.736], [3.243, 2.353, 13.044], [10.189, 1.129, 8.39], [2.048, 0.667, 7.909], [3.734, 3.728, 5.975], [1.347, 9.677, 9.784], [0.396, 8.59, 7.691], [4.088, 7.032, 8.386], [5.14, 9.681, 6.856], [4.251, 5.845, 7.298], [2.997, 1.01, 12.196], [5.752, 0.617, 15.061], [7.982, 4.146, 12.482], [0.298, 7.282, 9.995], [0.785, 5.377, 11.74], [7.866, 5.01, 7.586], [4.957, 4.532, 6.66], [5.914, 10.472, 8.058], [5.858, 0.23, 12.355], [1.022, 4.642, 8.549], [4.654, 8.32, 7.596], [7.557, 1.914, 13.639], [6.359, 9.058, 10.253], [7.579, 8.41, 7.887], [7.849, 2.363, 8.326], [10.361, 1.43, 11.611], [9.134, 9.117, 5.814], [2.8, 3.633, 12.095], [1.551, 3.405, 7.637], [7.126, 4.283, 9.96], [1.189, 8.236, 9.039], [7.424, 8.64, 12.679], [10.219, 5.88, 10.614], [4.833, 8.222, 11.974], [7.139, 3.821, 8.406], [3.348, 6.144, 11.693], [9.204, 5.132, 5.443], [2.304, 4.932, 11.322], [6.347, 9.361, 5.781], [3.873, 10.435, 6.183], [2.235, 4.836, 9.659], [6.208, 9.227, 11.872], [7.524, 7.031, 5.7], [6.118, 5.865, 11.813], [10.566, 10.466, 12.24], [2.306, 0.413, 6.325], [1.075, 1.642, 10.469], [7.704, 5.474, 6.038], [7.001, 9.549, 8.881], [0.225, 5.644, 5.831], [2.143, 3.384, 6.095], [7.676, 8.526, 6.261], [5.615, 3.677, 7.877], [6.231, 4.824, 5.631], [2.024, 1.841, 5.592], [4.908, 6.715, 9.713], [8.252, 10.407, 9.293], [0.423, 7.21, 5.375], [0.58, 5.734, 7.425], [1.295, 9.807, 5.66], [1.266, 4.502, 5.266], [0.193, 8.676, 6.1], [4.83, 6.698, 11.339], [7.461, 5.097, 11.319], [8.796, 1.387, 9.172], [8.7, 6.146, 11.061], [8.693, 3.066, 13.433], [0.819, 1.799, 16.762], [5.996, 1.282, 13.657], [9.341, 6.757, 22.548], [4.229, 6.683, 15.09], [7.591, 9.51, 24.322], [5.844, 8.221, 23.942], [5.843, 5.458, 18.601], [2.345, 4.237, 22.358], [1.983, 4.903, 15.275], [4.095, 1.827, 24.38], [2.273, 5.462, 18.573], [7.478, 5.581, 20.757], [7.776, 0.26, 20.71], [9.347, 2.979, 23.946], [0.593, 0.393, 22.847], [5.849, 4.229, 22.361], [0.597, 1.827, 24.375], [10.417, 4.514, 16.962], [9.792, 2.708, 19.11], [2.3, 0.127, 18.441], [9.342, 8.222, 23.94], [9.382, 9.446, 20.282], [4.088, 9.512, 24.316], [7.592, 7.07, 24.368], [7.227, 4.474, 16.212], [10.418, 7.92, 19.247], [9.034, 6.777, 14.637], [7.744, 8.289, 20.285], [7.593, 5.638, 22.842], [0.616, 1.28, 18.877], [8.081, 7.37, 17.254], [0.554, 9.359, 15.6], [6.096, 9.765, 20.159], [4.239, 0.088, 20.675], [3.894, 1.341, 19.004], [4.09, 7.072, 24.368], [4.093, 4.267, 24.314], [2.497, 4.307, 20.194], [0.78, 3.426, 15.523], [0.588, 9.513, 24.312], [4.091, 5.64, 22.842], [9.703, 8.787, 17.024], [9.358, 3.71, 14.761], [7.597, 1.825, 24.383], [4.093, 0.393, 22.854], [0.595, 4.268, 24.309], [7.201, 6.84, 19.021], [5.847, 9.48, 22.363], [2.344, 6.76, 22.544], [5.847, 2.976, 23.948], [2.346, 1.508, 22.56], [3.879, 1.781, 17.069], [5.843, 6.754, 22.552], [0.533, 5.142, 20.537], [2.34, 9.483, 22.358], [9.345, 4.232, 22.358], [2.346, 2.979, 23.944], [5.846, 1.504, 22.566], [5.781, 4.363, 20.233], [1.053, 7.985, 13.145], [9.344, 1.508, 22.562], [7.594, 0.391, 22.855], [2.023, 2.444, 19.661], [3.069, 8.654, 16.813], [5.612, 8.198, 18.968], [2.342, 8.224, 23.937], [4.041, 5.519, 20.785], [8.769, 5.551, 16.208], [0.592, 5.642, 22.836], [7.598, 4.266, 24.316], [9.337, 9.483, 22.361], [8.964, 4.045, 20.237], [0.344, 5.987, 18.511], [0.593, 7.072, 24.364], [2.337, 2.28, 14.399], [0.301, 7.048, 16.813], [0.418, 0.243, 20.663], [8.881, 5.414, 18.699], [8.467, 9.524, 15.652], [2.552, 0.255, 16.082], [4.583, 4.365, 16.319], [2.216, 7.235, 15.265], [9.042, 1.801, 10.703], [3.129, 9.446, 14.208], [9.431, 8.739, 13.781], [5.757, 0.507, 18.628], [7.272, 3.103, 19.871], [7.644, 1.826, 17.268], [9.546, 10.329, 18.351], [2.88, 8.247, 19.709], [10.123, 2.496, 12.802], [5.776, 8.592, 16.007], [4.306, 3.216, 19.599], [2.41, 9.422, 12.263]]}, "run_times": ["melt and quench of 2 cells with the learned potential PET-MAD, 64 runs (164 atoms): 2,146 to 8,077 s each on 4 vCPUs (AMD EPYC, Intel Xeon).", "r²SCAN relaxation, 128 runs (164 atoms): 296 to 2,464 s each on 16 vCPUs (AMD EPYC, Intel Xeon).", "HSE06 single point, 4 runs (164 atoms): 992 to 1,272 s each on 16 vCPUs (Intel Xeon)."]}